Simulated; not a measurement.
{"fragment": "Al(CH3)BrCl", "formula": "AlCH3BrCl", "face": "Al₃Ta(110)", "about": "Part of a network of reactions for the thermal atomic layer deposition of Al3Ta on itself. The slab was cut from the crystal at rev-vdW-DF2's lattice (a = 3.846, c = 8.550 Å), and is 8.1 Å thick, with its lowest 57% of atoms held and Al outermost. In rev-vdW-DF2 it had the lowest surface energy of 23 endings of 9 low-index faces that aren't polar, each in its smallest cell, at chemical potentials midway between those of the film's equilibria with its two neighbouring solids. In rev-vdW-DF2's tests of this slab with Cl, CO and an adatom, a finer k-mesh than the energies' moved an energy of adsorption by up to 0.01 eV (0.7%), a wider cell (where the site was the same) by 0.01 eV (0.6%), and more held layers by 0.04 eV (2.3%), where the percentages are of those energies' mean size.", "method": "Plane-wave PAW DFT. rev-vdW-DF2 made the structures and vibrations, from starts that learned potentials proposed, and r²SCAN+rVV10, optB88-vdW and RPBE are single points on those structures. optB88-vdW is close kin to rev-vdW-DF2, so their agreement shows little, and RPBE has no dispersion, so it binds large fragments too weakly. A star marks what is adsorbed. Each fragment is alone in its cell on a clean face, where a film that grows is crowded and rough. Energies are electronic, with no zero-point energy unless they say so. The slab is Al66Ta18, with its lowest 48 atoms held, in a cell of 1.40 nm² by 25 Å, with a dipole correction. Its k-mesh is 2×2 shifted for structures and 3×3 for energies, which are extrapolated from a Gaussian smearing of 0.2 eV. Each energy had a search for lower electronic states. rev-vdW-DF2's also tested for a magnet, and the other methods have spin only where it found one. Free molecules and solids were relaxed in rev-vdW-DF2 too, in cells and meshes of their own, and each method has one cutoff for them and the slab. Atoms count as bonded within 1.22 times the sum of their covalent radii plus 0.1 Å, and hollows of different stacking aren't told apart. Wavenumbers are with the slab held still, so by the reduced mass the stretch of a bond to one of its atoms is too low, by up to about half where that atom is much the lighter.", "search": "The learned potential PET-MAD relaxed 112 starts, which were made by docking it at random sites. It then tried 64 changes to the lowest. Another learned potential relaxed 144 more starts. DFT relaxed 5 of the proposed structures.", "known_errors": ["Against 9 binding energies of H, O and small molecules on Ru, Rh and Ir, derived from measurements, the mean absolute error was 0.33 eV (29% of the mean size) in rev-vdW-DF2, 0.49 (43%) in r²SCAN+rVV10, 0.33 (29%) in optB88-vdW and 0.29 (25%) in RPBE. In rev-vdW-DF2, all of them were too strong. RPBE's error is mostly that of NH₃ and two alkanes, which it binds too weakly or not at all. In rev-vdW-DF2, 7 differences between them of over 0.2 eV (0.61 on average) were 25% off, and 100% had the right sign. So rev-vdW-DF2 missed our pass mark (0.2 eV and 25%, with differences under 50% off and 85% right in sign). Trends between faces are barely tested. No measured case had a halogen, a precursor or a large ligand, or was on Mo or a compound.", "In all 26 whole reactions that were checked against tabulated enthalpies (of metal halides, carbonyls and RuO₄), all four methods put the way from the gaseous precursor to the film too far uphill, by a mean 1.6 to 1.9 eV a molecule (47% to 57% of the mean size). Their spread doesn't show this error, and how it's shared among the steps is unknown.", "A random 75 early fragments were searched again, about three times as hard and from another seed. In rev-vdW-DF2 that found a state over 0.1 eV lower (3% of a mean formation energy) in 6 of them, by at most 0.8 eV. The larger ones among them had had about 50 to 65 starts on PET-MAD, where later ones have 112."], "adsorption_energy_eV": {"reaction": "Al(CH3)BrCl(g) → Al(CH3)BrCl*", "rev-vdW-DF2": -2.05, "r²SCAN+rVV10": -2.18, "optB88-vdW": -2.04, "RPBE": -1.17, "range": "1.01 eV, 54% of their mean size (0.14 eV without RPBE)", "signs": "agree"}, "formation_energy_eV": {"reaction": "Al(solid) + HBr(g) + CH4(g) + HCl(g) → Al(CH3)BrCl* + 1.5 H2(g)", "rev-vdW-DF2": -3.57, "r²SCAN+rVV10": -3.73, "optB88-vdW": -3.8, "RPBE": -2.59, "range": "1.21 eV, 35% of their mean size (0.23 eV without RPBE)", "signs": "agree"}, "desorption": {"about": "Whole, by detailed balance with an ideal gas, assuming that every collision sticks with no barrier, on 15 sites a nm². It may react sooner. The adsorbate's atoms vibrate harmonically on a rigid slab, with imaginary modes and those under 50 cm⁻¹ raised to that, which understates the entropy of what is loosely bound.", "°C": [200, 300, 400], "rev-vdW-DF2_zero_point_change_on_adsorbing_eV": 0.0, "free_energy_of_adsorption_at_10_Pa_eV": {"rev-vdW-DF2": [-0.7, -0.43, -0.16], "r²SCAN+rVV10": [-0.83, -0.56, -0.3], "optB88-vdW": [-0.69, -0.42, -0.15], "RPBE": [0.18, 0.45, 0.72]}, "log10_rate_constant_per_s": {"rev-vdW-DF2": [-3.6, 0.0, 2.5], "r²SCAN+rVV10": [-5.1, -1.2, 1.5], "optB88-vdW": [-3.5, 0.1, 2.6], "RPBE": [5.7, 7.7, 9.1], "range": [10.8, 8.9, 7.6], "range_without_RPBE": [1.6, 1.3, 1.1]}}, "in_rev-vdW-DF2": {"bonded": "Al to 4 Al and 1 Ta; Br to 1 Al; Cl to 1 Al", "bonds_to_the_slab_Å": {"Al1–Ta(s)": [2.8], "Al1–Al(s)": [2.99, 3.0, 3.04, 3.06], "Br2–Al(s)": [2.52], "Cl7–Al(s)": [2.35]}, "own_bonds_Å": {"Al1–Br2": 2.57, "Al1–C3": 1.98, "C3–H4": 1.1, "C3–H5": 1.1, "C3–H6": 1.1, "Al1–Cl7": 2.39}, "bader_charge_e": -0.88, "bader_charges_e": {"Al1": 1.54, "Br2": -0.81, "C3": -0.7, "H4": -0.02, "H5": 0.01, "H6": -0.01, "Cl7": -0.88}, "work_function_eV": {"clean": 4.01, "with_it": 4.35}, "d_band_centre_of_the_bonded_atoms_when_clean_eV": 0.47, "largest_move_of_a_slab_atom_Å": 0.12, "wavenumbers_cm-1": "28 52 54 79 106 120 138 150 176 198 241 284 600 636 650 1174 1388 1390 2917 2987 3001", "poses_and_their_eV_above_it_on_the_structures_mesh": [["Al to 4 Al and 1 Ta; Br to 1 Al; Cl to 1 Al", 0.0], ["Al to 4 Al and 1 Ta; Br to 1 Al; Cl to 1 Al", 0.16], ["Al to 3 Al and 1 Ta; Br to 1 Al; Cl to 1 Al", 0.25]], "structure_Å": "Al1 0.00 0.00 1.59; Br2 1.34 -1.95 2.61; C3 -1.48 0.14 2.90; H4 -2.31 -0.55 2.67; H5 -1.11 -0.10 3.91; H6 -1.89 1.16 2.93; Cl7 1.42 1.73 2.43; Ta(s) 0.10 -0.04 -1.20; Al(s) 1.51 -2.21 0.11; Al(s) -1.29 2.12 -0.08; Al(s) -1.29 -2.20 -0.07; Al(s) 1.51 2.13 0.11"}, "run_times": ["a search for a fragment's poses with the learned potential PET-MAD (91 atoms): 372 s on 16 vCPUs (AMD EPYC).", "relaxations with a learned potential, and not DFT (91 atoms): 19 s on one shared H100.", "rev-vdW-DF2 relaxation of a slab, 6 runs (84 to 91 atoms): 35 to 183 s each on 16 vCPUs (AMD EPYC, Intel Xeon).", "rev-vdW-DF2 single point on a slab, with a search for lower electronic states, 3 runs (84 to 91 atoms): 18 to 337 s each on 16 vCPUs (AMD EPYC, Intel Xeon).", "r²SCAN+rVV10 single point on a slab, with a search for lower electronic states, 2 runs (84 to 91 atoms): 126 to 279 s each on 16 vCPUs (AMD EPYC).", "optB88-vdW single point on a slab, with a search for lower electronic states, 2 runs (84 to 91 atoms): 29 to 127 s each on 16 vCPUs (AMD EPYC, Intel Xeon).", "RPBE single point on a slab, with a search for lower electronic states, 2 runs (84 to 91 atoms): 28 to 49 s each on 16 vCPUs (AMD EPYC).", "rev-vdW-DF2 force constants of an adsorbate by finite differences in the DFT code, 2 runs (91 atoms): 337 to 1,348 s each on 16 vCPUs (AMD EPYC, Intel Xeon)."]}